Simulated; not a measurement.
{"material": "amorphous SiO₂/largely crystalline HfO₂ with an oxide layer of 75% Mg and 25% W", "family": "dipole layers between amorphous silica and largely crystalline hafnia", "design": {"dopant": "Mg", "codopant": "W", "share": 25}, "added_cations_1e14_per_cm2": {"Mg": 5.44, "W": 1.81}, "method": "Learned potentials made this structure. NEP89 quenched the two films, and PET-MAD relaxed them, and then, with every mass set to 25 u, melted the middle of the stack at 5000 K, held it at 3200 K for 4.5 ps, cooled it to 1400 K in 9 ps and then to 100 K, and relaxed it. r²SCAN at 500 eV (PAW, Γ point, dipole correction) then relaxed it for up to 12 steps, towards 0.12 eV/Å. Atoms tagged 0 stayed where the potentials put them, and those tagged 2 moved as one body. The undoped stacks' and crystalline oxides' values were calculated beforehand in the DFT code, with the same PAW files. A threshold shift is the vacuum step of a blank, which is the same stack with a layer of HfO₂, less this stack's.", "check_against_measurements": "This method missed its check: for six elements, differences between mean shifts were 0.32 V off, where 0.25 was allowed and predicting no change gives 0.44. That supports a large change's direction, and not its size. The other quantities are unchecked. No measured shift was compared for W.", "limits": "There is no silicon channel, gate metal or fixed charge, and the layer was put at the interface by hand. The potentials have no explicit long-range electrostatics. PET-MAD's energies favour large dipoles more than r²SCAN's do, so it probably exaggerates differences between layers. The slab's free faces can set its gap. The melt's height is fixed by an assumed volume for each oxide, which the added thickness mostly repeats.", "note": "This is one small glass. Its step scatters from glass to glass by 0.6 to 1.2 V, depending on the layer, so only the mean of many is a prediction. A state's shares are as the DFT code divides it among the atoms, and another division would give other shares.", "zero_of_the_shifts": "The blank only adds HfO₂ to HfO₂, which should shift nothing, yet its vacuum step lies 0.26 ± 0.05 V from that of the stack with no layer, for an unknown cause. So the zero of these shifts is unsure by about that much, and those from the blank were mostly more negative than the measured ones. This layer's mean shift is negative from the blank and positive from the stack with no layer, so the calculation doesn't show which way it moves a threshold.", "threshold_shift_of_all_cells_V": {"mean": -0.252, "standard_error": 0.067, "cells": 127, "mean_from_the_stack_with_no_layer": 0.016}, "r2SCAN": {"vacuum_step_hafnia_less_silica_eV": -0.275, "slab_gap_eV": 2.825, "highest_filled_state_shares": {"O": 0.95, "Si": 0.0, "Hf": 0.04, "Mg": 0.0, "W": 0.0}, "lowest_empty_state_shares": {"O": 0.38, "Si": 0.0, "Hf": 0.03, "Mg": 0.01, "W": 0.58}, "threshold_shift_V": -0.741, "largest_force_left_eV_per_angstrom": 0.109, "dopants": {"Mg": {"effective_coordination_number": 4.33, "oxygen_bond_angstrom": 2.035, "share_of_its_oxygens_on_Si": 0.36, "share_of_its_oxygens_on_Hf": 0.73}, "W": {"effective_coordination_number": 5.19, "oxygen_bond_angstrom": 1.875, "share_of_its_oxygens_on_Si": 0.2, "share_of_its_oxygens_on_Hf": 0.6}}, "Si_O_Si_bridges": 43, "oxygens_on_one_Si": 10, "O_O_bonds": 0}, "structure_from_the_learned_potentials": {"cell_angstrom": [10.5, 10.5, 29.0], "elements": "O Si O O O Si Si Si Si O O Si O O O O Si O O O O O O Si O Si O O O O O Si O O O O Si O O Si O O Si O Si Si O O O Si Si Si Si O Si Si O Si O O O Si Si O O O O O O O O O O Hf O O O Hf Hf Hf O O O Hf O O O O Hf Hf Hf Hf O Hf Hf O O O O O Hf Hf O O O Hf Hf Hf O O O O O O O Hf O O O O O O O Hf O O Hf Hf Hf O O Hf O O O O Hf O O O O O O Hf O O Mg O O Mg W O Mg O O O O W O Mg Mg O Mg O", "tags": "10011101111111000001100011010111011110101011100001010001110100000111000122221112212121111111212211222121222122221112111221121212211122112211221211111111111111111111", "positions_angstrom": [[2.303, 4.998, 17.74], [4.524, 10.298, 5.951], [1.972, 4.996, 6.497], [3.332, 0.003, 9.946], [4.355, 3.767, 10.692], [5.662, 9.568, 15.159], [3.104, 3.962, 7.067], [9.598, 7.556, 14.504], [6.037, 9.112, 12.311], [0.52, 8.281, 10.797], [0.232, 8.979, 18.31], [0.503, 9.242, 12.122], [4.612, 9.782, 12.013], [7.59, 4.528, 11.119], [4.598, 0.019, 7.589], [3.506, 0.895, 5.288], [0.924, 6.164, 6.962], [7.426, 4.479, 6.344], [9.435, 8.549, 8.661], [8.353, 7.168, 13.662], [5.932, 8.645, 13.842], [1.912, 10.171, 6.892], [0.801, 6.593, 8.531], [9.848, 1.529, 6.295], [9.37, 8.49, 15.883], [5.877, 7.327, 10.02], [3.828, 8.836, 5.727], [8.394, 2.062, 11.89], [4.62, 3.964, 6.4], [10.466, 2.809, 13.49], [4.733, 6.206, 9.89], [10.328, 7.456, 9.552], [3.237, 8.404, 8.245], [5.355, 8.436, 16.272], [4.004, 3.84, 13.341], [6.184, 7.616, 11.615], [3.312, 0.109, 11.574], [7.57, 10.186, 7.544], [7.394, 4.117, 13.669], [2.565, 8.672, 6.771], [0.232, 8.536, 13.609], [9.697, 3.078, 6.702], [7.4, 3.314, 12.258], [7.246, 10.106, 11.958], [4.337, 4.484, 14.805], [2.15, 1.126, 6.171], [9.974, 0.565, 7.608], [9.91, 5.659, 6.578], [6.497, 2.114, 6.931], [4.678, 4.661, 9.405], [7.138, 0.727, 6.361], [8.504, 0.505, 11.438], [8.919, 4.444, 7.05], [8.658, 4.427, 8.668], [4.135, 9.626, 8.874], [8.198, 5.41, 9.876], [5.433, 8.791, 9.468], [4.422, 2.942, 12.075], [6.092, 4.233, 8.546], [9.882, 10.391, 12.016], [2.488, 2.455, 7.067], [8.942, 10.105, 8.426], [6.124, 3.7, 7.003], [1.508, 7.546, 6.288], [8.492, 1.073, 5.516], [7.178, 6.61, 9.393], [8.602, 0.331, 9.834], [9.466, 6.317, 10.326], [3.309, 4.565, 8.532], [6.03, 0.002, 5.415], [0.724, 1.404, 5.438], [5.975, 2.52, 12.158], [3.657, 2.777, 21.894], [5.408, 3.893, 22.176], [0.161, 5.303, 21.694], [5.401, 5.264, 23.645], [1.834, 6.831, 19.568], [7.164, 0.297, 19.616], [7.094, 5.455, 19.496], [7.16, 1.31, 23.285], [7.158, 0.054, 21.703], [8.859, 1.438, 19.994], [1.906, 0.014, 23.657], [3.248, 0.842, 16.403], [7.155, 8.027, 21.886], [5.628, 9.364, 20.022], [2.066, 9.497, 20.019], [7.518, 9.488, 17.903], [2.227, 8.476, 18.221], [3.614, 0.608, 19.677], [0.259, 5.396, 19.547], [8.407, 0.381, 16.496], [3.646, 5.304, 21.694], [8.838, 2.811, 18.469], [8.911, 3.892, 22.178], [8.904, 5.267, 23.646], [9.922, 1.014, 17.805], [2.044, 4.265, 20.128], [8.913, 0.014, 23.655], [5.408, 0.015, 23.658], [5.405, 9.145, 22.186], [3.599, 5.684, 19.581], [3.654, 0.053, 21.702], [2.03, 7.443, 16.268], [0.16, 2.777, 21.896], [3.651, 6.555, 23.279], [1.908, 3.894, 22.182], [0.103, 0.178, 19.56], [0.159, 0.055, 21.698], [0.154, 8.029, 21.889], [5.411, 2.457, 23.705], [1.9, 7.708, 23.709], [8.733, 4.134, 20.066], [5.231, 4.247, 19.752], [5.468, 1.434, 19.797], [3.659, 1.308, 23.285], [5.279, 5.832, 14.693], [9.024, 6.581, 19.711], [7.17, 6.918, 18.004], [1.91, 2.457, 23.712], [5.406, 7.705, 23.707], [0.105, 3.694, 18.428], [7.216, 1.497, 17.829], [7.153, 6.558, 23.274], [8.774, 2.555, 15.992], [7.15, 5.303, 21.69], [5.612, 8.182, 18.383], [8.906, 9.145, 22.182], [0.16, 1.306, 23.286], [10.479, 6.309, 17.594], [5.431, 6.717, 19.856], [8.985, 7.968, 18.29], [7.162, 2.778, 21.892], [8.901, 7.707, 23.706], [3.915, 9.847, 18.113], [1.732, 1.428, 19.577], [1.904, 9.145, 22.182], [3.653, 8.028, 21.895], [3.896, 7.12, 17.978], [10.019, 0.538, 15.11], [1.904, 5.265, 23.656], [8.909, 2.458, 23.712], [8.867, 9.32, 20.014], [0.154, 6.559, 23.279], [0.072, 6.332, 14.946], [2.945, 5.235, 15.297], [1.954, 3.079, 18.544], [5.087, 3.443, 15.803], [7.243, 4.099, 17.881], [0.613, 9.424, 15.474], [1.251, 5.69, 16.333], [4.366, 0.027, 15.019], [6.791, 6.163, 13.496], [3.651, 2.071, 17.97], [3.445, 1.652, 12.006], [1.972, 9.947, 12.208], [6.924, 0.047, 15.273], [0.059, 2.36, 15.113], [1.909, 9.991, 16.704], [5.544, 2.836, 18.317], [4.042, 6.958, 15.897], [0.511, 4.048, 15.875], [7.085, 3.66, 15.684], [1.842, 1.902, 15.446]]}, "structure_after_r2SCAN": {"cell_angstrom": [10.5, 10.5, 29.0], "elements": "O Si O O O Si Si Si Si O O Si O O O O Si O O O O O O Si O Si O O O O O Si O O O O Si O O Si O O Si O Si Si O O O Si Si Si Si O Si Si O Si O O O Si Si O O O O O O O O O O Hf O O O Hf Hf Hf O O O Hf O O O O Hf Hf Hf Hf O Hf Hf O O O O O Hf Hf O O O Hf Hf Hf O O O O O O O Hf O O O O O O O Hf O O Hf Hf Hf O O Hf O O O O Hf O O O O O O Hf O O Mg O O Mg W O Mg O O O O W O Mg Mg O Mg O", "tags": "10011101111111000001100011010111011110101011100001010001110100000111000122221112212121111111212211222121222122221112111221121212211122112211221211111111111111111111", "positions_angstrom": [[3.019, 5.079, 17.571], [4.524, 10.298, 5.951], [1.972, 4.996, 6.497], [3.443, 0.069, 9.948], [4.45, 3.733, 10.685], [6.482, 9.626, 15.009], [3.104, 3.962, 7.067], [10.142, 7.517, 14.473], [6.175, 9.118, 12.199], [0.674, 8.324, 10.715], [1.045, 9.078, 18.048], [0.674, 9.258, 12.068], [4.652, 9.605, 12.001], [7.736, 4.63, 11.142], [4.598, 0.019, 7.589], [3.506, 0.895, 5.288], [0.924, 6.164, 6.962], [7.426, 4.479, 6.344], [9.435, 8.549, 8.661], [8.836, 7.109, 13.733], [6.315, 8.66, 13.712], [1.912, 10.171, 6.892], [0.801, 6.593, 8.531], [9.848, 1.529, 6.295], [10.048, 8.457, 15.847], [5.938, 7.324, 9.942], [3.828, 8.836, 5.727], [8.726, 2.071, 11.821], [4.62, 3.964, 6.4], [11.295, 2.649, 13.285], [4.783, 6.202, 9.896], [10.381, 7.505, 9.543], [3.237, 8.404, 8.245], [6.146, 8.525, 16.138], [4.544, 3.796, 13.351], [6.409, 7.655, 11.475], [3.479, 0.121, 11.577], [7.57, 10.186, 7.544], [7.855, 4.029, 13.596], [2.565, 8.672, 6.771], [0.661, 8.482, 13.506], [9.697, 3.078, 6.702], [7.712, 3.293, 12.176], [7.246, 10.253, 11.818], [5.003, 4.524, 14.736], [2.15, 1.126, 6.171], [9.974, 0.565, 7.608], [9.91, 5.659, 6.578], [6.497, 2.114, 6.931], [4.689, 4.658, 9.406], [7.138, 0.727, 6.361], [8.631, 0.5, 11.413], [8.919, 4.444, 7.05], [8.658, 4.427, 8.668], [4.135, 9.626, 8.874], [8.255, 5.469, 9.834], [5.446, 8.774, 9.402], [4.748, 2.914, 12.041], [6.092, 4.233, 8.546], [9.898, 10.233, 12.04], [2.488, 2.455, 7.067], [8.942, 10.105, 8.426], [6.124, 3.7, 7.003], [1.508, 7.546, 6.288], [8.492, 1.073, 5.516], [7.209, 6.595, 9.262], [8.706, 0.358, 9.815], [9.488, 6.398, 10.319], [3.309, 4.565, 8.532], [6.03, 0.002, 5.415], [0.724, 1.404, 5.438], [6.303, 2.52, 11.959], [4.482, 2.877, 21.699], [6.232, 3.994, 21.98], [0.985, 5.404, 21.498], [6.226, 5.364, 23.449], [2.643, 6.916, 19.388], [7.957, 0.395, 19.431], [7.914, 5.538, 19.304], [7.985, 1.41, 23.09], [7.983, 0.154, 21.508], [9.657, 1.518, 19.786], [2.731, 0.114, 23.462], [4.073, 0.916, 16.269], [7.98, 8.128, 21.691], [6.429, 9.467, 19.838], [2.874, 9.573, 19.815], [8.305, 9.574, 17.749], [3.039, 8.554, 18.038], [4.43, 0.701, 19.504], [1.089, 5.472, 19.361], [9.213, 0.395, 16.323], [4.47, 5.404, 21.499], [9.648, 2.89, 18.274], [9.736, 3.992, 21.983], [9.729, 5.367, 23.45], [10.739, 1.111, 17.604], [2.877, 4.34, 19.936], [9.738, 0.115, 23.46], [6.233, 0.115, 23.463], [6.23, 9.245, 21.99], [4.411, 5.77, 19.397], [4.479, 0.153, 21.506], [2.696, 7.505, 16.044], [0.985, 2.877, 21.701], [4.476, 6.656, 23.084], [2.733, 3.995, 21.987], [0.906, 0.257, 19.356], [0.984, 0.155, 21.502], [0.978, 8.129, 21.694], [6.236, 2.557, 23.51], [2.725, 7.808, 23.514], [9.523, 4.203, 19.864], [6.049, 4.342, 19.54], [6.289, 1.541, 19.6], [4.484, 1.408, 23.09], [5.891, 5.877, 14.504], [9.837, 6.647, 19.552], [7.982, 7.003, 17.842], [2.735, 2.557, 23.517], [6.23, 7.805, 23.512], [0.911, 3.753, 18.265], [8.007, 1.572, 17.587], [7.977, 6.658, 23.079], [9.557, 2.538, 15.731], [7.975, 5.403, 21.494], [6.415, 8.262, 18.212], [9.73, 9.245, 21.986], [0.984, 1.406, 23.09], [11.23, 6.368, 17.442], [6.224, 6.813, 19.668], [9.792, 8.034, 18.139], [7.986, 2.878, 21.696], [9.726, 7.807, 23.511], [4.724, 9.945, 17.943], [2.532, 1.497, 19.39], [2.728, 9.245, 21.987], [4.478, 8.128, 21.7], [4.679, 7.197, 17.767], [10.9, 0.47, 15.013], [2.729, 5.365, 23.46], [9.734, 2.558, 23.517], [9.71, 9.407, 19.822], [0.978, 6.659, 23.084], [0.688, 6.322, 14.82], [3.609, 5.296, 15.162], [2.754, 3.148, 18.364], [5.797, 3.552, 15.764], [8.063, 4.179, 17.663], [1.392, 9.231, 15.437], [1.95, 5.698, 16.15], [5.363, 0.294, 14.954], [7.384, 6.047, 13.302], [4.443, 2.154, 17.828], [3.797, 1.61, 12.072], [2.059, 10.105, 12.123], [7.896, -0.127, 14.968], [0.862, 2.301, 14.94], [2.802, 9.993, 16.432], [6.322, 2.933, 18.118], [4.755, 7.092, 15.682], [1.228, 4.053, 15.687], [7.827, 3.647, 15.606], [2.653, 1.972, 15.32]]}, "run_times": ["melt and quench of 2 cells with the learned potential PET-MAD, 64 runs (164 atoms): 1,999 to 5,488 s each on 4 vCPUs (AMD EPYC, Intel Xeon).", "r²SCAN relaxation, 128 runs (164 atoms): 104 to 896 s each on 16 vCPUs (AMD EPYC, Intel Xeon).", "HSE06 single point, 4 runs (164 atoms): 408 to 715 s each on 16 vCPUs (AMD EPYC, Intel Xeon)."]}